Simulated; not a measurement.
{"formula": "C6H8N2O2S", "space_group": "P-1", "property": "orbital make-up of the electronic states", "method": {"name": "r²SCAN+rVV10, with Löwdin's projections of the states", "program": "our DFT code", "known_error": "In our tests on 61 crystals, our DFT code and VASP agreed within 0.05 eV on a centre and 1 point on a share nine times in ten, but another choice of orbitals often changes a share by 10 to 60% of itself, and typically moves a centre by 0.1 eV, or by 0.3 for an early metal's d and 0.7 for a metal's p."}, "notes": ["Our DFT code projects the states on free atoms' orbitals, made orthogonal by Löwdin's method, and our own script averages over energy, so counts and shares are approximate.", "A shell's centre is the mean energy of the middle 80% of its filled states, over all its element's atoms, and its marks are the means around their 10% and 90% points. Its count includes its share of the bonds, so a formally empty shell has one too.", "Energies are from the valence-band top, and states are counted down to −12 eV. A shell may have gaps between its marks, so its centre is a mean and needn't be a level. Weight in a distant band can pull a mark far out, and the centre too.", "The shares of the highest filled and the lowest empty state are means over any states that are degenerate with them. Those within 0.3 eV can differ, since a flatter band nearby can outweigh that state.", "The rest of the states lies in shells that aren't named, such as most elements' outer s, or in no orbital, as between the atoms.", "The remaining notes are on the crystal's structure and ground state.", "In a crystal of molecules, the gap in r²SCAN+rVV10 was typically 35 to 45% narrower than by G₀W₀ in our tests."], "caution": "Some of these results are doubtful; see the notes after them.", "structure": {"cell": {"a": 6.632, "b": 7.018, "c": 7.996, "alpha": 90.39, "beta": 91.64, "gamma": 104.3}, "sites": [["C", "2i", 0.0288, 0.2695, 0.4343], ["C", "2i", 0.1509, 0.3645, 0.1657], ["C", "2i", 0.2117, 0.2348, 0.0327], ["C", "2i", 0.2202, 0.8126, 0.8154], ["C", "2i", 0.3211, 0.4251, 0.2976], ["C", "2i", 0.3848, 0.9589, 0.7291], ["H", "2i", 0.0975, 0.2063, 0.9293], ["H", "2i", 0.1201, 0.497, 0.1102], ["H", "2i", 0.2253, 0.0958, 0.0863], ["H", "2i", 0.3187, 0.3945, 0.5597], ["H", "2i", 0.3188, 0.0627, 0.6589], ["H", "2i", 0.3619, 0.3117, 0.9848], ["H", "2i", 0.4622, 0.886, 0.6389], ["H", "2i", 0.4971, 0.0352, 0.8244], ["O", "2i", 0.2411, 0.7625, 0.959], ["O", "2i", 0.5014, 0.5135, 0.276], ["N", "2i", 0.0264, 0.7359, 0.7335], ["N", "2i", 0.2384, 0.3584, 0.4468], ["S", "2i", 0.1125, 0.8019, 0.4007]], "relaxed_in": "r²SCAN+rVV10", "starting_structure": "a measured one from the Crystallography Open Database"}, "values": {"filled_shells": {"C 2p": {"electrons_per_atom": 2.5, "centre_eV": -5.33, "lower_mark_eV": -8.9, "upper_mark_eV": -3.0}, "H 1s": {"electrons_per_atom": 0.6, "centre_eV": -5.13, "lower_mark_eV": -9.3, "upper_mark_eV": -3.2}, "O 2p": {"electrons_per_atom": 4.6, "centre_eV": -3.63, "lower_mark_eV": -7.0, "upper_mark_eV": -1.1}, "N 2p": {"electrons_per_atom": 3.3, "centre_eV": -5.84, "lower_mark_eV": -10.3, "upper_mark_eV": -1.2}, "S 3p": {"electrons_per_atom": 4.3, "centre_eV": -1.27, "lower_mark_eV": -4.9, "upper_mark_eV": 0.0}}, "shares_within_0.3_eV_of_the_valence_band_top_percent": {"S 3p": 86, "N 2p": 4, "C 2p": 4, "O 2p": 4, "H 1s": 1, "the rest": 3}, "shares_within_0.3_eV_of_the_conduction_band_bottom_percent": {"C 2p": 55, "S 3p": 18, "O 2p": 16, "N 2p": 4, "H 1s": 2, "the rest": 4}, "shares_of_the_highest_filled_state_percent": {"S 3p": 85, "C 2p": 4, "O 2p": 4, "N 2p": 4, "H 1s": 1, "the rest": 3}, "shares_of_the_lowest_empty_state_percent": {"C 2p": 57, "S 3p": 17, "O 2p": 16, "N 2p": 5, "H 1s": 2, "the rest": 4}}, "ground_state": {"method": "r²SCAN+rVV10", "program": "our DFT code", "energy_above_hull_meV_per_atom": 165, "magnetic_order": "none"}, "notes_on_the_results": {"notes": ["What a shell has below the lowest energy that is counted, as in the 2s bands of N, O and F, is left out, so its count can be short. That limit may run through a band here, so the marks and centres of N 2p may depend on it.", "The remaining notes are on the crystal's structure and ground state.", "Its volume ends 7% smaller than in the measured structure from which it began. The calculation leaves out thermal and zero-point expansion."]}, "run_times": {"this_property": ["Our DFT code, r²SCAN+rVV10 single point with density of states (38 atoms, 4×4×4 k-mesh, 504-point k-mesh for the density of states): 1.7 min on 16 vCPUs (Intel Xeon)."]}}